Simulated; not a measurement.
{"property": "capture of carriers at a defect's level", "host": "monoclinic HfO₂", "formula": "HfO2", "space_group": "P2_1/c", "defect": "Sr on a site of Hf next to Ti on a site of Hf", "symbol": "Sr_Hf–Ti_Hf", "level": "(-2/-3)", "series": ["Capture at the levels of Sr_Hf–Ti_Hf in monoclinic HfO₂", "Capture at the (-2/-3) level of Sr_Hf in monoclinic HfO₂, alone and with a neighbouring defect", "Capture at the (-2/-3) level of Ti_Hf in monoclinic HfO₂, alone and with a neighbouring defect"], "method": "Every value is calculated by DFT, and not measured, in our plane-wave PAW DFT code. Each is under its method's name: the screened hybrid HSE06; DD-r²SCAN, which is r²SCAN with a share of 1/ε∞ = 0.22 of unscreened exact exchange; the middle-range hybrid HISS; or plain r²SCAN, whose gap is too narrow. The cell has 144 sites, on r²SCAN's lattice, with one mean-value k-point and smooth cutoffs centred on 510 eV (HSE06 and HISS) and 540 eV (DD-r²SCAN and r²SCAN). Each charge's start came from a search of many sites, shapes and spins in r²SCAN and HSE06, on an earlier build. HSE06 relaxed those starts. To find two states that a downhill path joins, one charge's structure is then given the other charge and relaxed. Each method relaxed both states at those spins, and followed each along the line through the minima, with closed shells kept unpolarised. Lower electronic states were searched for at both minima's structures, and not at the other points. The points take a looser SCF tolerance than the default, which moved a test's energy by under 0.2 meV. Where the carrier leaves its orbital on the defect, the difference of the two curves is extended as a straight line. Levels have Kumagai and Oba's correction (Phys. Rev. B 89, 195205), and count from that method's own band edges. The ions beyond the cell are added, as a second vibration that a point charge displaces, to the relaxation energies, Huang–Rhys factors, light, barriers and cross-sections. Cross-sections follow Alkauskas, Yan and Van de Walle (Phys. Rev. B 90, 075202), on each method's anharmonic curves. All take HSE06's electron–phonon coupling with the bands within 26 meV of the edge, uncorrected for the cell's charge, and a point charge's Sommerfeld factor at HSE06's harmonic mean mass. That analysis is by our own code. There is no spin–orbit coupling, dispersion term, vibrational entropy or narrowing of the gap by vibrations.", "lab_check": {"result": "This kind missed most of the marks that were set before it was compared with measurements. Only its levels passed. The figures are HSE06's, mostly for Si, Ge and GaN, and no gate oxide or silicon nitride was checked.", "levels": "Passed in HSE06 and DD-r²SCAN, and missed in the other two. 55 of 57 were found, and missed by 0.13 eV on average (10% of the gap), and by up to 0.67. DD-r²SCAN's missed by 0.13, HISS's by 0.18 and r²SCAN's by 0.28. Differences within a host missed by 0.14 eV, which is 90% of their mean size, though those over 0.2 eV had the right sign in 93% of pairs. The only three in oxides (Ga₂O₃ and ZnO) were all about 0.4 eV too shallow (34 to 71% of their depth). HSE06's gaps of GaN and AlN are 8% too narrow, and the other hybrids' 5 to 16% too wide. Oxides' gaps may be further off.", "relaxation_energies": "Missed. 20 were too large by 0.17 eV on average (53% of the measured mean), as an offset and not a factor, and the other hybrids' were larger still. In GaN about 0.07 eV of that comes from how the measured ones are defined. Changes within a host were good to 28%, and those over 0.1 eV had the right sign in 96% of pairs. Ten phonon energies were 37% too low, largely as they leave out the ions beyond the cell.", "light": "Missed. All 16 energies were too low, by 0.45 eV on average (17%; DD-r²SCAN's missed by 12% and HISS's by 11%) and by up to 1.3 in ZnO, though changes over 0.2 eV within a host all had the right sign. Ten widths in GaN were within 11% on average, but their order was unreliable.", "cross_sections": "Missed badly. 30 of 44 got a value. The 16 that release under three times their relaxation energy were off by a median factor of 10, and by up to 10⁵. The other 14 were off by a median factor of about 6,000, and by up to 10¹⁰ or more, nearly all too low, as were all 7 at attractive centres.", "barriers": "Missed. The cross-sections' own had a value for only 11, which missed by 0.02 eV on average, or as much as their size. Of the 16 classical barriers on the curves, 8 were under 0.1 eV, and the rest were 0.12 to 2.3 eV. So a high barrier or a small cross-section here doesn't show that the real capture is slow."}, "known_error": "A random sample, of 69 levels of 25 defects, was repeated in HSE06 in a cell about twice as large, at one k-point. In gaps over 2 eV the levels moved by 0.3% of the gap on average, the relaxation energies by 1.5% of their mean and the barriers by 5% of theirs. In narrower gaps those were 1.3%, 7% and 27%, the last mostly in a few cases. Cross-sections typically moved under twofold, but at worst by over 10⁵ (in Ge). By the later, fuller set of those repeats, about one in nine distances between the minima, and one in seven Huang–Rhys factors, moved by 10% or more. Searching 26 crossings in all coordinates changed their barriers by about 20% of their mean, and lowered 5 by over 0.1 eV. In a small cell, VASP's HSE06 repeated 172 sums of the two relaxation energies to 0.3% of their mean in the wider gaps, and to 0.5% in the narrower. In one more it ended in another electronic state, and was 55% higher. A barrier that rests on an extended curve is rough. Searching 61 defects again, with three times the random moves, found a lower state at 7 of their 183 stable charges (4%).", "definitions": "Q is the mass-weighted distance along the straight line from the higher charge's minimum (x = 0) to the lower's (x = 1). A charge's relaxation energy is its energy at the other's structure above its own minimum. Its phonon energy is from the cell's curvature along Q about that minimum, and its Huang–Rhys factor counts the phonons in its relaxation. A barrier on the curves is the least classical energy at which the two states meet, with the carrier at its band's edge. Tunnelling or a crossing off the line can make a real activation energy far lower, and a repulsive centre's field adds to it. Marcus's is (released − λ)²/4λ, for the mean relaxation energy λ, where the two are within twofold. A capture is inverted if it releases more than the final charge's relaxation energy. Light's energies are vertical ones, between the level and that band's edge. They're given where they lie in the gap and both charges keep the carrier on the defect, and don't show that it glows. A width is at half height, for a Gaussian. It takes one vibration along the line for all those in the cell, and so is narrower than they would give wherever soft and stiff ones both take part. A cross-section is for direct capture by many phonons alone, into one final structure, and is the coefficient over √(3kT/m), with the density-of-states mass. It leaves out capture through excited or hydrogen-like states, other vibrations, Auger capture and light, so a real one can be far larger. The carrier is taken to be in its band, though many oxides trap holes by themselves. A host's atom between the sites, with an empty site beside it, has sometimes just swung aside by about 1 Å, with its bonds whole. A small v is a vacancy.", "notes_with_values_in_HSE06_unless_they_name_another_method": ["In this host HSE06 traps a hole with no defect, about 0.11 eV from its band's edge. So a defect binds one only by as much as its level is deeper than that.", "Some of these results are doubtful; see the notes after them."], "band_gap_eV": {"HSE06": 5.72, "DD-r²SCAN": 6.58, "HISS": 6.58, "r²SCAN": 4.59}, "level_above_valence_band_eV": {"HSE06": 4.44, "DD-r²SCAN": 4.76, "HISS": 4.67, "r²SCAN": 3.95}, "distance_between_the_minima_u½Å": {"HSE06": 1.71, "DD-r²SCAN": 1.72, "HISS": 1.72, "r²SCAN": 1.73}, "longest_move_of_an_atom_Å": {"HSE06": 0.16, "DD-r²SCAN": 0.16, "HISS": 0.16, "r²SCAN": 0.18}, "part_of_each_relaxation_energy_from_ions_beyond_the_cell_eV": 0.28, "states": [{"charge": -2, "net_spin_μB": 0, "structure_in_HSE06": "One Sr lies on a 7-fold site of Hf, with 7 O at 2.27 to 2.49 Å. One Ti lies on a 7-fold site of Hf, with 6 O at 1.75 to 2.20 Å. Those two atoms are 3.74 Å apart.", "relaxation_energy_eV": {"HSE06": 1.07, "DD-r²SCAN": 1.11, "HISS": 1.18, "r²SCAN": 0.95}, "phonon_energy_meV": {"HSE06": 50, "DD-r²SCAN": 51, "HISS": 53, "r²SCAN": 45}, "Huang_Rhys_factor": {"HSE06": 19.0, "DD-r²SCAN": 20.0, "HISS": 20.0, "r²SCAN": 18.0}}, {"charge": -3, "net_spin_μB": 1, "structure_in_HSE06": "One Sr lies on a 7-fold site of Hf, with 7 O at 2.28 to 2.49 Å. One Ti lies on a 7-fold site of Hf, with 6 O at 1.85 to 2.21 Å. Those two atoms are 3.75 Å apart.", "relaxation_is_a_rough_one_from_an_extended_curve_in": "r²SCAN", "relaxation_energy_eV": {"HSE06": 1.1, "DD-r²SCAN": 1.15, "HISS": 1.22, "r²SCAN": 0.92}, "phonon_energy_meV": {"HSE06": 47, "DD-r²SCAN": 48, "HISS": 50, "r²SCAN": 43}, "Huang_Rhys_factor": {"HSE06": 21.0, "DD-r²SCAN": 21.0, "HISS": 22.0, "r²SCAN": 18.0}}], "electron_capture": {"reaction": "Sr_Hf–Ti_Hf(-2) + e⁻ → Sr_Hf–Ti_Hf(-3)", "centre": "repulsive", "energy_released_eV": {"HSE06": 1.28, "DD-r²SCAN": 1.82, "HISS": 1.9, "r²SCAN": 0.64}, "barrier_rests_on_an_extended_curve_in": "r²SCAN", "barrier_on_the_curves_eV": {"HSE06": 0.01, "r²SCAN": 0.02}, "Marcus's_barrier_eV": {"HSE06": 0.01, "DD-r²SCAN": 0.11, "HISS": 0.1, "r²SCAN": 0.02}, "emitted_light_eV": {"HSE06": 0.18, "DD-r²SCAN": 0.67, "HISS": 0.69}, "absorbed_light_that_frees_the_carrier_eV": {"HSE06": 2.36, "DD-r²SCAN": 2.93, "HISS": 3.08, "r²SCAN": 1.59}, "direct_multiphonon_cross_section_at_300_K_cm²": {"HSE06": 4.3e-19, "DD-r²SCAN": 5.6e-20, "HISS": 5.8e-20, "r²SCAN": 2.4e-19}, "its_range_among_the_hybrids_in_decades": 0.9, "in_HSE06": {"coupling_eV_per_u½Å": 0.02, "coupling_taken_at": "Sr_Hf–Ti_Hf(-3)", "Sommerfeld_factor_at_300_K": 0.00016, "coefficient_at_300_K_cm³_per_s": 4e-12, "cross_section_cm²": {"150 K": 3.1e-20, "450 K": 1.4e-18}, "its_activation_energy_near_300_K_eV": 0.08}}, "hole_capture": {"reaction": "Sr_Hf–Ti_Hf(-3) + h⁺ → Sr_Hf–Ti_Hf(-2)", "centre": "attractive", "energy_released_eV": {"HSE06": 4.44, "DD-r²SCAN": 4.76, "HISS": 4.67, "r²SCAN": 3.95}, "barrier_on_the_curves_eV": {"HSE06": "over 2.5", "DD-r²SCAN": "over 2.5", "HISS": "over 2.5", "r²SCAN": "over 2.5"}, "Marcus's_barrier_eV": {"HSE06": "over 2.5", "DD-r²SCAN": "over 2.5", "HISS": "over 2.5", "r²SCAN": 2.41}, "emitted_light_eV": {"HSE06": 3.36, "DD-r²SCAN": 3.65, "HISS": 3.49, "r²SCAN": 2.99}, "its_width_at_0_K_eV": {"HSE06": 0.57, "DD-r²SCAN": 0.58, "HISS": 0.6, "r²SCAN": 0.53}, "absorbed_light_that_frees_the_carrier_eV": {"HSE06": 5.54, "DD-r²SCAN": 5.91, "HISS": 5.89}, "doubts_on_the_cross_section": "In HSE06 the capture releases over three times its relaxation energy, where one vibration gives far too little, and other routes usually take over. An attractive centre often captures much faster through its hydrogen-like states.", "direct_multiphonon_cross_section_at_300_K_cm²": {"HSE06": "under 1e-24", "DD-r²SCAN": "under 1e-24", "HISS": "under 1e-24", "r²SCAN": "under 1e-24"}, "in_HSE06": {"coupling_eV_per_u½Å": 0.015, "coupling_taken_at": "Sr_Hf–Ti_Hf(-2)", "Sommerfeld_factor_at_300_K": 45.0}}, "agreement_between_methods": {"the_level_lies": {"in the gap's upper half": "HSE06, DD-r²SCAN, HISS and r²SCAN"}, "the_lower_barrier_on_the_curves_is": {"the electron's": "HSE06, DD-r²SCAN, HISS and r²SCAN"}, "the_electron's_capture_is": {"inverted": "HSE06, DD-r²SCAN and HISS", "not inverted": "r²SCAN"}, "the_hole's_capture_is": {"inverted": "HSE06, DD-r²SCAN, HISS and r²SCAN"}, "range_of_λ_among_the_hybrids_as_percent_of_its_mean": 10}, "atoms_in_HSE06": {"orbital_that_takes_the_carrier": "By Löwdin's projections at x = 0.5 and one k-point, which can make like atoms differ, it has 85% on Ti1 (mostly d), and 1% on the half of the atoms that is furthest from the defect.", "bonds_and_near_distances_that_change_most_Å_from_-2_to_-3": ["O4–Ti1 2.065 → 2.212", "O4–Hf2 2.352 → 2.225", "O2–Ti1 1.886 → 2.008", "Hf1–O1 2.131 → 2.029", "O1–Ti1 1.753 → 1.848", "O5–Ti1 2.134 → 2.214"], "columns": "atom | place at x = 0, in Å from the defect's middle | move to x = 1, in Å | moments at x = 0 and 1, in μB | Bader charges likewise", "nearest_atoms": ["Sr1 | -1.34 1.28 0.26 | -0.02 0.01 0.00 | 0.00 0.00 | 1.59 1.58", "Ti1 | 1.34 -1.28 -0.26 | 0.04 0.04 0.00 | 0.00 0.87 | 2.41 2.06", "O1 | 0.64 0.04 0.66 | 0.01 0.16 -0.01 | 0.00 0.00 | -1.23 -1.33", "O2 | -0.23 -2.29 -0.46 | -0.07 -0.03 -0.01 | 0.00 0.02 | -1.31 -1.36", "O3 | 0.68 -0.55 -2.00 | 0.00 0.01 -0.06 | 0.00 0.01 | -1.33 -1.36", "O4 | 2.09 -2.53 1.21 | 0.02 -0.10 0.10 | 0.00 0.02 | -1.40 -1.41", "O5 | 2.95 -0.13 -1.06 | 0.10 0.06 -0.07 | 0.00 0.01 | -1.40 -1.42", "O6 | 2.53 -2.76 -1.36 | 0.01 0.00 0.00 | 0.00 0.01 | -1.40 -1.41", "O7 | -0.24 3.13 -0.47 | -0.01 0.02 0.01 | 0.00 0.00 | -1.35 -1.35", "O8 | -2.23 -0.24 -1.27 | -0.01 0.01 -0.01 | 0.00 0.00 | -1.40 -1.40", "O9 | -0.59 2.08 2.37 | -0.02 0.00 0.02 | 0.00 0.00 | -1.36 -1.36", "O10 | -2.68 -0.28 1.56 | -0.01 0.00 0.00 | 0.00 0.00 | -1.40 -1.40", "O11 | -3.12 2.59 1.39 | -0.01 0.01 0.00 | 0.00 0.00 | -1.41 -1.41", "O12 | -2.66 2.53 -1.45 | -0.01 0.00 -0.01 | 0.00 0.00 | -1.41 -1.41", "Hf1 | 1.08 0.95 2.54 | -0.02 -0.01 -0.04 | 0.00 0.00 | 2.75 2.74", "Hf2 | 1.01 -4.18 2.48 | 0.02 0.01 -0.01 | 0.00 0.00 | 2.76 2.76"]}, "curves_in_HSE06": {"columns": "x | Q in u½Å | the cell's energy in eV above its own minimum, of Sr_Hf–Ti_Hf(-2) | of Sr_Hf–Ti_Hf(-3). Brackets mark a point that the curve leaves out, as one charge's electrons are changing their state there or before it, and a dash one that wasn't obtained.", "points": ["-1.61 | -2.76 | 2.620 | –", "-1.21 | -2.07 | 1.417 | –", "-0.81 | -1.39 | 0.615 | (2.349)", "-0.41 | -0.70 | 0.150 | 1.641", "0.00 | 0.00 | 0.000 | 0.817", "0.25 | 0.43 | 0.053 | 0.454", "0.50 | 0.85 | 0.206 | 0.200", "0.75 | 1.28 | 0.453 | 0.049", "1.00 | 1.71 | 0.790 | 0.000", "1.42 | 2.43 | 1.543 | 0.135", "1.89 | 3.23 | 2.644 | 0.593", "2.37 | 4.06 | 4.056 | 1.394", "2.89 | 4.94 | 5.842 | 2.595"]}, "host_crystal": {"primitive_cell_Å": ["5.1136 0.0000 -0.0068", "0.0000 5.1816 0.0000", "-0.8647 0.0000 5.2237"], "supercell_matrix": [[-1, 2, -1], [1, 2, 1], [2, -1, -1]], "nearest_image_Å": 12.4, "means_over_directions_in_r²SCAN": {"optical_permittivity": 4.55, "static_permittivity": 17.6, "mean_longitudinal_optical_phonon_meV": 83}, "masses_of_one_band_and_valley_in_HSE06": {"electron": {"density_of_states": 1.6, "harmonic_mean": 1.3}, "hole": {"density_of_states": 3.1, "harmonic_mean": 2.7}}}, "notes_on_the_results": {"notes_with_values_in_HSE06_unless_they_name_another_method": ["In the search for starts this pair at -3 lay above its separated parts at every Fermi level, so there it isn't bound, and would last only while they can't move."]}, "run_times": ["HSE06 relaxation and search for lower electronic states in our DFT code, 3 runs (144 atoms): 37 to 64 s each on one H100.", "HSE06 in our DFT code: both charges' relaxations, the points of both curves, and the searches for lower electronic states (144 atoms): 325 s on one H100.", "HSE06 relaxation of the perfect supercell, and band edges in the primitive cell, in our DFT code (144 atoms): 19 s on one H200.", "HSE06 electron–phonon couplings with the band edges in our DFT code (144 atoms): 204 s on one H100.", "DD-r²SCAN in our DFT code: both charges' relaxations, the points of both curves, and the searches for lower electronic states (144 atoms): 435 s on one H100.", "DD-r²SCAN relaxation of the perfect supercell, and band edges in the primitive cell, in our DFT code (144 atoms): 17 s on one H200.", "HISS in our DFT code: both charges' relaxations, the points of both curves, and the searches for lower electronic states (144 atoms): 357 s on one H100.", "HISS relaxation of the perfect supercell, and band edges in the primitive cell, in our DFT code (144 atoms): 49 s on one H200.", "r²SCAN in our DFT code: both charges' relaxations, the points of both curves, and the searches for lower electronic states (144 atoms): 1,319 s on 32 vCPUs (AMD EPYC 9755).", "r²SCAN relaxation of the perfect supercell, and band edges in the primitive cell, in our DFT code (144 atoms): 20 s on 32 vCPUs (AMD EPYC)."]}